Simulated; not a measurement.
{"material": "amorphous SiO₂/largely crystalline HfO₂ with an oxide layer of 75% Yb and 25% Ba", "family": "dipole layers between amorphous silica and largely crystalline hafnia", "design": {"dopant": "Ba", "codopant": "Yb", "share": 75}, "added_cations_1e14_per_cm2": {"Ba": 1.81, "Yb": 5.44}, "method": "Learned potentials made this structure. NEP89 quenched the two films, and PET-MAD relaxed them, and then, with every mass set to 25 u, melted the middle of the stack at 5000 K, held it at 3200 K for 4.5 ps, cooled it to 1400 K in 9 ps and then to 100 K, and relaxed it. r²SCAN in VASP at 420 eV (PAW, Γ point, dipole correction) then relaxed it for up to 12 steps, towards 0.12 eV/Å. Atoms tagged 0 stayed where the potentials put them, and those tagged 2 moved as one body. A threshold shift is the vacuum step of a blank, which is the same stack with a layer of HfO₂, less this stack's. The learned potential is poor for open 4f shells, so it melted Lu in place of Yb, and only the DFT relaxation tells the two apart. There Yb is trivalent, with its 4f electrons held in the core, so their levels are left out of the gap. Our DFT code has no PAW file of Eu, Gd or Yb with 4f in the core, so VASP calculated these cells. The undoped ones are our DFT code's.", "check_against_measurements": "This method missed its check: for six elements, differences between mean shifts were 0.32 V off, where 0.25 was allowed and predicting no change gives 0.44. That supports a large change's direction, and not its size. The other quantities are unchecked. No measured shift was compared for Ba. No measured shift was compared for Yb.", "limits": "There is no silicon channel, gate metal or fixed charge, and the layer was put at the interface by hand. The potentials have no explicit long-range electrostatics. PET-MAD's energies favour large dipoles more than r²SCAN's do, so it probably exaggerates differences between layers. The slab's free faces can set its gap. The melt's height is fixed by an assumed volume for each oxide, which the added thickness mostly repeats.", "note": "This is one small glass. Its step scatters from glass to glass by 0.6 to 1.2 V, depending on the layer, so only the mean of many is a prediction. A state's shares are of its weight inside VASP's PAW spheres, and another division would give other shares.", "zero_of_the_shifts": "The blank only adds HfO₂ to HfO₂, which should shift nothing, yet its vacuum step lies 0.26 ± 0.05 V from that of the stack with no layer, for an unknown cause. So the zero of these shifts is unsure by about that much, and those from the blank were mostly more negative than the measured ones.", "threshold_shift_of_all_cells_V": {"mean": -0.688, "standard_error": 0.084, "cells": 128, "mean_from_the_stack_with_no_layer": -0.423}, "r2SCAN": {"vacuum_step_hafnia_less_silica_eV": -0.257, "slab_gap_eV": 3.906, "highest_filled_state_shares": {"O": 0.94, "Si": 0.0, "Hf": 0.06, "Yb": 0.0, "Ba": 0.0}, "lowest_empty_state_shares": {"O": 0.23, "Si": 0.02, "Hf": 0.58, "Yb": 0.15, "Ba": 0.01}, "threshold_shift_V": -1.438, "largest_force_left_eV_per_angstrom": 0.427, "dopants": {"Ba": {"effective_coordination_number": 4.0, "oxygen_bond_angstrom": 2.665, "share_of_its_oxygens_on_Si": 0.88, "share_of_its_oxygens_on_Hf": 0.25}, "Yb": {"effective_coordination_number": 5.55, "oxygen_bond_angstrom": 2.235, "share_of_its_oxygens_on_Si": 0.52, "share_of_its_oxygens_on_Hf": 0.56}}, "Si_O_Si_bridges": 40, "oxygens_on_one_Si": 16, "O_O_bonds": 0}, "structure_from_the_learned_potentials": {"cell_angstrom": [10.5, 10.5, 29.0], "elements": "O O O O O Si Si O O O O O O O Si O O Si O O O Si Si Si Si O O Si O O O Si O Si O O O O O O O Si O O O Si O Si O O Si Si O O Si O Si O O Si Si O O O Si O Si O O Si O Si O O O O Hf Hf O Hf Hf O O O O O O O O Hf O O Hf Hf O Hf O Hf Hf O O O Hf O Hf Hf O Hf O Hf O O O O Hf O Hf Hf O Hf O Hf O Hf O O O O O O O O O O O O O O O Hf Hf Hf O O Yb O O O O Yb Ba Yb O Yb O Ba Yb O O O O O Yb", "tags": "0001000011000001111000010111010011111001001001101011111011010011100111102112122122111112222121222111112112221121221212221112111222121122212121121111111111111111111", "positions_angstrom": [[8.595, 2.858, 5.121], [7.49, 2.323, 7.431], [4.572, 2.184, 7.716], [1.963, 5.349, 12.133], [8.938, 7.068, 8.372], [7.246, 3.088, 6.022], [4.482, 1.883, 6.126], [7.182, 4.684, 6.305], [8.068, 2.989, 11.421], [4.796, 9.588, 10.093], [0.291, 10.341, 7.786], [3.583, 8.041, 5.669], [9.866, 8.601, 6.079], [5.073, 6.066, 6.233], [10.054, 2.414, 5.723], [3.603, 2.977, 12.468], [4.019, 7.489, 13.955], [3.998, 2.602, 9.197], [6.009, 2.271, 12.665], [5.875, 2.416, 5.442], [7.478, 7.368, 6.271], [3.532, 6.531, 6.273], [8.811, 2.454, 8.353], [0.709, 6.308, 15.309], [6.568, 6.095, 6.808], [8.86, 3.842, 9.162], [3.16, 1.158, 9.546], [5.031, 3.334, 11.801], [2.935, 6.519, 7.794], [1.16, 5.8, 9.627], [10.207, 0.818, 5.385], [3.209, 9.513, 6.257], [5.22, 2.749, 10.276], [0.712, 8.994, 11.105], [8.354, 1.23, 13.336], [6.974, 0.276, 11.22], [9.023, 1.166, 9.302], [2.65, 5.409, 5.46], [6.499, 6.269, 8.429], [3.346, 4.141, 9.513], [4.184, 0.282, 5.881], [2.167, 3.931, 6.0], [10.061, 4.747, 11.431], [8.343, 9.506, 7.898], [10.048, 2.59, 7.333], [7.63, 6.873, 9.434], [5.399, 4.847, 12.226], [9.527, 10.202, 8.795], [7.888, 5.748, 10.619], [0.786, 3.398, 5.297], [0.794, 5.858, 11.227], [1.426, 1.199, 15.854], [9.984, 9.353, 10.059], [2.135, 9.252, 10.264], [4.74, 8.968, 13.696], [2.064, 4.099, 7.635], [3.321, 9.967, 9.411], [10.368, 0.965, 15.415], [1.741, 9.798, 5.661], [8.69, 4.302, 10.682], [8.673, 8.107, 7.103], [3.147, 9.31, 7.859], [4.1, 10.335, 13.213], [5.926, 8.646, 12.502], [6.157, 9.352, 10.998], [3.262, 2.797, 5.596], [2.335, 5.307, 8.706], [7.089, 8.21, 10.219], [0.401, 7.411, 11.461], [7.404, 1.608, 12.11], [0.66, 9.926, 12.367], [0.245, 10.005, 6.195], [3.954, 2.706, 23.812], [5.125, 9.206, 15.322], [10.41, 0.908, 18.278], [1.512, 2.706, 23.873], [1.024, 2.73, 18.697], [2.662, 4.455, 23.447], [9.162, 7.955, 21.858], [4.155, 8.029, 19.595], [0.073, 6.204, 22.348], [9.203, 9.71, 23.809], [1.156, 7.873, 15.26], [2.088, 7.881, 19.549], [7.765, 2.69, 19.963], [1.96, 5.331, 15.031], [8.467, 3.406, 15.473], [9.202, 2.709, 23.811], [6.761, 2.707, 23.866], [2.661, 0.955, 23.446], [6.442, 0.958, 22.048], [1.782, 2.492, 16.804], [7.908, 4.457, 23.44], [6.275, 2.776, 18.463], [1.512, 9.703, 23.871], [0.075, 2.707, 22.342], [9.164, 0.963, 21.855], [8.208, 1.415, 15.359], [4.133, 0.844, 19.656], [3.369, 9.59, 18.336], [5.116, 4.411, 17.772], [2.991, 6.588, 17.35], [2.661, 7.954, 23.448], [1.668, 10.199, 16.607], [1.333, 6.255, 18.616], [5.323, 6.207, 22.338], [6.437, 4.458, 22.049], [7.908, 7.956, 23.44], [10.389, 8.434, 18.043], [8.842, 0.947, 19.559], [3.914, 0.958, 21.861], [5.412, 7.981, 17.846], [6.761, 6.208, 23.864], [3.954, 9.71, 23.818], [9.108, 8.099, 19.717], [3.913, 7.961, 21.861], [6.237, 6.106, 18.158], [7.911, 0.958, 23.438], [1.19, 0.956, 22.057], [0.077, 9.705, 22.342], [10.382, 6.158, 20.102], [8.878, 4.424, 19.762], [7.707, 1.383, 17.764], [5.324, 2.707, 22.339], [9.985, 4.027, 18.119], [5.062, 1.196, 17.912], [10.281, 2.761, 20.269], [1.188, 4.458, 22.061], [1.514, 6.204, 23.879], [3.957, 6.207, 23.815], [10.429, 9.728, 20.272], [6.762, 9.708, 23.866], [8.191, 9.852, 15.918], [5.109, 9.685, 20.251], [9.159, 4.463, 21.856], [3.91, 4.461, 21.858], [9.203, 6.206, 23.82], [7.565, 4.396, 18.133], [1.19, 7.951, 22.06], [1.346, 9.839, 18.76], [5.323, 9.708, 22.343], [8.881, 4.969, 16.508], [7.939, 9.633, 19.303], [6.439, 7.958, 22.049], [6.33, 10.063, 17.002], [2.372, 1.389, 14.603], [0.257, 6.024, 16.9], [9.727, 5.959, 14.712], [7.331, 6.225, 16.336], [4.476, 1.769, 14.278], [1.235, 1.765, 12.333], [3.53, 5.264, 13.461], [5.136, 2.522, 20.125], [10.189, 9.295, 16.024], [4.269, 3.875, 14.973], [7.194, 6.306, 13.597], [3.292, 8.363, 16.22], [7.946, 6.483, 19.341], [2.182, 1.179, 19.443], [2.126, 4.425, 18.756], [6.247, 1.255, 15.43], [5.205, 6.374, 19.991], [3.23, 4.402, 16.693]]}, "structure_after_r2SCAN": {"cell_angstrom": [10.5, 10.5, 29.0], "elements": "O O O O O Si Si O O O O O O O Si O O Si O O O Si Si Si Si O O Si O O O Si O Si O O O O O O O Si O O O Si O Si O O Si Si O O Si O Si O O Si Si O O O Si O Si O O Si O Si O O O O Hf Hf O Hf Hf O O O O O O O O Hf O O Hf Hf O Hf O Hf Hf O O O Hf O Hf Hf O Hf O Hf O O O O Hf O Hf Hf O Hf O Hf O Hf O O O O O O O O O O O O O O O Hf Hf Hf O O Yb O O O O Yb Ba Yb O Yb O Ba Yb O O O O O Yb", "tags": "0001000011000001111000010111010011111001001001101011111011010011100111102112122122111112222121222111112112221121221212221112111222121122212121121111111111111111111", "positions_angstrom": [[8.595, 2.858, 5.121], [7.49, 2.323, 7.431], [4.572, 2.184, 7.716], [1.995, 5.343, 12.014], [8.938, 7.068, 8.372], [7.246, 3.088, 6.022], [4.482, 1.883, 6.126], [7.182, 4.684, 6.305], [8.068, 3.004, 11.359], [4.792, 9.591, 10.036], [0.291, 10.341, 7.786], [3.583, 8.041, 5.669], [9.866, 8.601, 6.079], [5.073, 6.066, 6.233], [10.054, 2.414, 5.723], [3.617, 2.965, 12.333], [4.044, 7.46, 13.806], [3.998, 2.611, 9.185], [6.018, 2.257, 12.578], [5.875, 2.416, 5.442], [7.478, 7.368, 6.271], [3.532, 6.531, 6.273], [8.811, 2.454, 8.353], [0.717, 6.295, 15.15], [6.568, 6.095, 6.808], [8.864, 3.862, 9.128], [3.153, 1.175, 9.535], [5.066, 3.339, 11.721], [2.935, 6.519, 7.794], [1.123, 5.809, 9.572], [10.207, 0.818, 5.385], [3.209, 9.513, 6.257], [5.268, 2.778, 10.194], [0.704, 9.008, 11.119], [8.385, 1.205, 13.218], [6.98, 0.3, 11.103], [9.043, 1.173, 9.3], [2.65, 5.409, 5.46], [6.499, 6.269, 8.429], [3.348, 4.154, 9.502], [4.184, 0.282, 5.881], [2.167, 3.931, 6.0], [10.062, 4.759, 11.394], [8.343, 9.506, 7.898], [10.048, 2.59, 7.333], [7.631, 6.885, 9.42], [5.44, 4.84, 12.171], [9.527, 10.202, 8.795], [7.892, 5.767, 10.602], [0.786, 3.398, 5.297], [0.785, 5.87, 11.178], [1.418, 1.203, 15.659], [9.984, 9.365, 10.064], [2.118, 9.294, 10.268], [4.727, 8.959, 13.557], [2.064, 4.099, 7.635], [3.309, 9.983, 9.404], [10.364, 1.004, 15.205], [1.741, 9.798, 5.661], [8.691, 4.321, 10.65], [8.673, 8.107, 7.103], [3.147, 9.31, 7.859], [4.077, 10.309, 13.034], [5.956, 8.673, 12.414], [6.162, 9.382, 10.92], [3.262, 2.797, 5.596], [2.335, 5.307, 8.706], [7.091, 8.234, 10.157], [0.406, 7.418, 11.441], [7.418, 1.608, 12.024], [0.623, 9.916, 12.399], [0.245, 10.005, 6.195], [3.887, 2.698, 23.533], [5.091, 9.234, 15.168], [10.386, 0.913, 18.04], [1.445, 2.697, 23.594], [0.986, 2.72, 18.475], [2.594, 4.446, 23.168], [9.094, 7.946, 21.579], [4.109, 8.018, 19.35], [0.006, 6.196, 22.069], [9.135, 9.702, 23.53], [1.216, 7.841, 15.104], [2.037, 7.907, 19.33], [7.724, 2.673, 19.706], [1.95, 5.289, 14.882], [8.478, 3.419, 15.254], [9.134, 2.701, 23.532], [6.693, 2.699, 23.587], [2.593, 0.946, 23.167], [6.374, 0.949, 21.768], [1.78, 2.491, 16.606], [7.84, 4.448, 23.161], [6.248, 2.764, 18.228], [1.445, 9.695, 23.592], [0.008, 2.698, 22.063], [9.097, 0.955, 21.576], [8.207, 1.425, 15.222], [4.099, 0.83, 19.406], [3.335, 9.567, 18.089], [5.1, 4.397, 17.578], [2.999, 6.576, 17.208], [2.594, 7.945, 23.169], [1.643, 10.201, 16.387], [1.326, 6.255, 18.419], [5.256, 6.199, 22.059], [6.37, 4.449, 21.77], [7.841, 7.948, 23.161], [10.361, 8.448, 17.772], [8.819, 0.944, 19.309], [3.846, 0.949, 21.582], [5.382, 7.965, 17.609], [6.694, 6.199, 23.585], [3.887, 9.701, 23.539], [9.073, 8.106, 19.43], [3.845, 7.952, 21.582], [6.212, 6.098, 17.934], [7.843, 0.949, 23.159], [1.122, 0.948, 21.778], [0.009, 9.696, 22.063], [10.33, 6.155, 19.837], [8.842, 4.402, 19.505], [7.728, 1.41, 17.507], [5.256, 2.698, 22.06], [9.936, 3.973, 17.867], [5.088, 1.159, 17.697], [10.219, 2.739, 20.011], [1.12, 4.449, 21.782], [1.447, 6.196, 23.6], [3.89, 6.199, 23.536], [10.356, 9.733, 20.0], [6.695, 9.699, 23.587], [8.203, 9.849, 15.714], [5.059, 9.666, 19.987], [9.092, 4.454, 21.577], [3.843, 4.452, 21.579], [9.135, 6.198, 23.541], [7.533, 4.399, 17.904], [1.122, 7.943, 21.78], [1.301, 9.836, 18.511], [5.256, 9.699, 22.064], [8.87, 4.962, 16.301], [7.902, 9.629, 18.978], [6.372, 7.95, 21.77], [6.368, 10.032, 16.817], [2.383, 1.378, 14.419], [0.249, 6.002, 16.729], [9.737, 5.989, 14.528], [7.312, 6.221, 16.125], [4.488, 1.73, 14.139], [1.171, 1.814, 12.245], [3.534, 5.228, 13.341], [5.096, 2.508, 19.868], [10.202, 9.3, 15.707], [4.227, 3.829, 14.827], [7.238, 6.417, 13.462], [3.294, 8.35, 16.077], [7.911, 6.496, 19.079], [2.154, 1.165, 19.177], [2.065, 4.409, 18.559], [6.261, 1.247, 15.261], [5.17, 6.375, 19.746], [3.201, 4.39, 16.552]]}, "run_times": ["melt and quench of 2 cells with the learned potential PET-MAD, 64 runs (163 atoms): 3,443 to 9,035 s each on 4 vCPUs (AMD EPYC, Intel Xeon).", "r²SCAN relaxation in VASP, 128 runs (163 atoms): 1,469 to 5,126 s each on 16 vCPUs (AMD EPYC, Intel Xeon).", "HSE06 single point in VASP, 4 runs (163 atoms): 1,320 to 2,649 s each on 16 vCPUs (AMD EPYC, Intel Xeon)."]}